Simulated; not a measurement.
{"formula": "YMgAg2", "space_group": "Fm-3m", "property": "Bader charges", "method": {"name": "r²SCAN, with Bader's analysis of the density", "program": "our DFT code", "known_error": "In our tests on over 100 crystals, our DFT code's and VASP's mean charges of an element differed by 0.01 e in the median, and by about 0.3 e at most, in perchlorates, where our DFT code's match a calculation with all the electrons."}, "notes": ["A Bader charge is not an oxidation state: in a salt it's usually smaller, and in an alloy it also counts how the atoms share the space.", "Our own script averages the atoms' charges, and gives any maximum of the density on a bond between two like atoms of a non-metal or metalloid to those atoms.", "Electrons between the atoms, as in an electride, count as an atom's unless the density has a maximum there."], "values": {"mean_charges_e": {"Y": 1.65, "Mg": 1.47, "Ag": -1.56}, "mean_basin_volumes_Å3": {"Y": 16.0, "Mg": 7.3, "Ag": 30.5}}, "structure": {"cell": {"a": 6.964}, "sites": [["Y", "4a", 0, 0, 0], ["Mg", "4b", 0.5, 0.5, 0.5], ["Ag", "8c", 0.25, 0.25, 0.25]], "relaxed_in": "r²SCAN", "starting_structure": "a calculated one from the Materials Project"}, "ground_state": {"method": "r²SCAN", "program": "our DFT code", "energy_above_hull_meV_per_atom": 0, "magnetic_order": "none"}, "run_times": {"this_property": ["Our DFT code, r²SCAN single point with Bader charges (4 atoms, 14×14×14 k-mesh): 8 s on 4 vCPUs (AMD EPYC)."]}}